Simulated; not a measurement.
{"formula": "MgHfN2", "space_group": "I4_1/amd", "property": "point defect", "of": {"defect": "S on N's site"}, "method": {"name": "HSE06 supercell at one k-point, with the atoms held where r²SCAN left them after a search in PBEsol, and corrected for its size", "program": "VASP 6.6.1, with our DFT code for the band gap and the permittivities, and pydefect 0.10.1 for the correction", "known_error": "Twenty donors' levels were 0.13 eV from measured ones on average, but the eight deeper than 0.1 eV were 0.3 off and the worst 1.2."}, "notes": ["Charges from +1 to −1 were calculated, in a supercell of 80 atoms whose images lie 9.9 Å apart. There, at one mean-value k-point, away from Γ, VASP relaxed eight defect structures with PBEsol, and then, with r²SCAN, the best at each charge that the defect held. A relaxation stops, often at its first step in the second functional, once it is predicted to gain under 4 meV more in the first or 8 meV in the second, and that gain is counted. One that runs out of steps may have up to 50 meV left. The size correction (after Kumagai and Oba) uses a static permittivity of 38 to 46 by axis.", "Only the nearest neighbours are listed, so longer bonds may be left out.", "A shallow level's depth isn't the hybrid's own, since the model takes its mass and permittivity from the study in r²SCAN.", "The remaining notes are on the crystal's structure and ground state.", "The gap in r²SCAN is typically 20 to 30% too narrow, by our tests."], "caution": "Some of these results are doubtful; see the notes after them.", "structure": {"origin_choice": 2, "cell": {"a": 4.418, "c": 9.142}, "sites": [["Mg", "4a", 0, 0.75, 0.125], ["Hf", "4b", 0, 0.25, 0.375], ["N", "8e", 0, 0.25, 0.1353]], "relaxed_in": "r²SCAN", "starting_structure": "a calculated one from the Open Quantum Materials Database"}, "values": {"host_band_gap_eV": 1.78, "stable_charges": [1, 0], "transition_levels": [{"charges": "+1/0", "above_valence_band_eV": 1.78, "below_conduction_band_eV": 0.0, "kind": "shallow donor"}]}, "ground_state": {"method": "r²SCAN", "program": "our DFT code", "energy_above_hull_meV_per_atom": 0, "magnetic_order": "none"}, "notes_on_the_results": {"notes": ["VASP then ran HSE06 on two of the defect's structures and on the perfect cell, with the atoms held. Those are the states that were stable in r²SCAN or might become so, and the hybrid hasn't tested any other charge. The valence-band top is the perfect cell's highest level, moved by r²SCAN's step from its k-point to the true top, and the gap of 1.8 eV is HSE06's by our DFT code. These values leave out spin–orbit coupling, which narrows the ground state's gap by 0.06 eV.", "As the Fermi level rises through the gap, the defect's charge goes from +1 to 0. (+1/0) is shallow: no deeper state of its electron was found, and a hydrogen-like model with a calculated band mass of 0.28 free-electron masses binds it by under 0.01 eV. No negative state was found to be stable in the gap.", "Counting from the valence-band top, the study from r²SCAN's energies, in the same gap, has (+1/0) shallow, under 0.01 eV from the conduction-band bottom by a hydrogen-like model.", "At a charge of +1, it has 3 Mg at 2.35 to 2.41 Å and 3 Hf at 2.43 to 2.50 Å, where N had 3 Hf at 2.20 Å and 3 Mg at 2.21 to 2.38 Å.", "In HSE06 some of the charge is in a band at a charge of 0, so that state is left out.", "At a charge of −1 the extra electrons spread widely from each of the search's usual starting structures that settled in PBEsol, whose conduction band lies too low. So four distorted starting structures were relaxed again at a k-point where that band lies 0.60 eV higher. None gave a settled structure with those electrons localised in the gap. A DX centre isn't ruled out.", "These further numbers aren't settled. A state at a charge of 0 isn't counted, since some of the charge is in a band. If it is counted, then by HSE06's own states, at +1 and 0, (+1/0) lies 0.63 eV inside the conduction band. The energy of so spread an electron depends on the cell. At its one k-point, the perfect crystal's lowest empty level lies 0.87 eV above the conduction-band bottom, and the electron gains up to 0.15 eV by exchange with itself."]}, "run_times": {"this_property": ["Our DFT code, r²SCAN single point (8 atoms, 5×5×5 k-mesh): 7 s on 4 vCPUs (AMD EPYC).", "Our DFT code, HSE06 single point (8 atoms, 6×6×6 k-mesh): 21 s on 16 vCPUs (AMD EPYC).", "Our DFT code, r²SCAN single point with band energies (8 atoms, 245 k-points, bands at 4 k-points): 7 s on 4 vCPUs (AMD EPYC).", "Our DFT code, r²SCAN DFPT Γ-point phonons, permittivity and Born charges with their ground state (8 atoms, 245 k-points, further k-points of its own for the field's response): 14 s on 16 vCPUs (AMD EPYC).", "pydefect, finite-size charge corrections, 8 runs: 2 s each on 4 vCPUs, summing to 16 s.", "Its runs, timed or not, include those on the perfect crystal, and the semilocal search for the defect's structures."]}}